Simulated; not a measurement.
{"material": "ZrO2 with La on 9.38% of the cation sites and V on 9.38% of the cation sites, stress-free", "wanted": "its permittivity, stiffness and piezoelectric constants", "series": ["Fluorite oxides with 3 La on cation sites and 3 V on cation sites, in a cell of 32 formula units, stress-free: the host changes", "ZrO2 with 3 X on cation sites and 3 V on cation sites, in a cell of 32 formula units, stress-free: the element X changes", "ZrO2 with n La on cation sites and n V on cation sites, in a cell of 32 formula units, stress-free: the number n changes"], "method": "Plane-wave PAW DFT in our DFT code, at 0 K, in a neutral periodic cell of 32 formula units, Zr26La3V3O64, with a smooth cutoff centred at 570 eV (510 in HSE06). Structures were searched with the learned potential PET-MAD, and relaxed on the forces of r²SCAN+rVV10. The cations are in one fixed quasi-random arrangement. The search for the tetragonal phase leans against forms in which Hf and Zr lose their eighth bond, so such a form can lie lower. The cell's edges are relaxed and its angles held, but for the monoclinic one. Values in r²SCAN, PBEsol, LDA and HSE06 are each relaxed again in that functional, on its own lattice. Gaps are between the last filled and the first empty level on four k-points that include Γ, after a search for lower electronic states. Optical permittivities and Born charges are by perturbation theory, on k-points that our DFT code refines. The ions' harmonic response, the stiffness and the Berry phases are by finite differences on the k-point (¼, ¼, ¼), and in HSE06 on those four points.", "definitions": "Permittivities are relative and at fixed strain, stiffnesses are at fixed field, and piezoelectric constants are the proper ones. All are those of one domain, with no part from moving walls, hopping defects or a change of phase. Axes 1, 2 and 3 are x, y and z, which lie along or near each cell's a, b and c. In the polar phase a is the long axis, and c points along the polarisation as counted from the fluorite structure. The tetragonal phase has a cell like the fluorite's, and its fourfold axis is that of its largest shift, which is usually a. d33f is along c, with the plane across it clamped. A mean is a third of the trace. The effective polar frequency is that at which one vibration with all the Born charges' strength would give the ions' part of the permittivity. The shifts are means along axis 3, for a field or a strain along it, and linearity is tested only there. Coordinations are Hoppe's effective ones.", "known_errors": ["Mean errors of r²SCAN+rVV10 against measurements at room temperature, with marks that were set beforehand: monoclinic and polar fluorites' static permittivity, 17% on 4 values (mark 25%); bulk yttria-stabilised zirconia's static permittivity, 21% on 4 values (mark 20%) and 44% on 1 change with doping, which misses; doped tetragonal and cubic films' static permittivity, 41% on 6 values (mark 25%), which misses; yttria-stabilised zirconia's optical permittivity, 9% on 1 value (mark 10%).", "For HfO2 and its alloys alone, the sizes were off by these amounts: static permittivity −31 to +145% (8 values).", "For ZrO2 and its alloys alone, the sizes were off by these amounts: static permittivity −11 to +27% (6 values); optical permittivity +9% (1 value).", "Laboratories differ by up to about half on these permittivities. Stiffnesses, piezoelectric constants, strained films and uncompensated vacancies weren't checked against measurements.", "Against denser k-meshes, in one or two doped cells, the semilocal permittivities, stiffnesses and e33 moved by 0.2% at most, and the shears' e by under 2%, but the one k-point splits tetragonal HfO2's two equal principal values by up to 6%.", "In 16 polar cells VASP, along our DFT code's patterns of shifts, differed on average by 2.9% in the ions' part of ε33, 3.7% in e33 and 0.6% in C33.", "In 3 doped hafnias, the standard deviation between two or three quasi-random arrangements was 0 to 2% in the monoclinic phase's mean static permittivity, 1 to 5% in the polar one's, 18 to 39% in the tetragonal one's and 7 to 43% in e33.", "In 5 doped zirconias, the standard deviation between two or three quasi-random arrangements was 0 to 1% in the monoclinic phase's mean static permittivity, 1 to 10% in the polar one's, 2 to 7% in the tetragonal one's and 3 to 32% in e33."], "doubts": ["Some of these results are doubtful; see the notes after them."], "phases": {"polar orthorhombic (Pca2₁)": {"mean_static_permittivity": {"r²SCAN+rVV10": 33.5, "r²SCAN": 36.0, "PBEsol": 34.5, "LDA": 30.9}, "static_permittivity_11_22_33": {"r²SCAN+rVV10": [24.3, 34.1, 42.1], "r²SCAN": [24.2, 36.1, 47.9], "PBEsol": [26.3, 36.1, 40.9], "LDA": [26.0, 32.5, 34.3]}, "mean_optical_permittivity": {"r²SCAN+rVV10": 5.18, "r²SCAN": 5.12, "PBEsol": 5.67, "LDA": 5.74}, "e33_C_per_m2": {"r²SCAN+rVV10": -1.69, "r²SCAN": -1.89, "PBEsol": -1.57, "LDA": -1.61}, "e31_C_per_m2": {"r²SCAN+rVV10": -3.62, "r²SCAN": -3.53, "PBEsol": -3.53, "LDA": -2.89}, "e32_C_per_m2": {"r²SCAN+rVV10": -2.78, "r²SCAN": -2.58, "PBEsol": -2.72, "LDA": -2.39}, "e15_C_per_m2": {"r²SCAN+rVV10": -0.37, "r²SCAN": -0.36, "PBEsol": -0.41, "LDA": -0.45}, "e24_C_per_m2": {"r²SCAN+rVV10": 0.98, "r²SCAN": 0.99, "PBEsol": 1.03, "LDA": 1.01}, "d33_pm_per_V": {"r²SCAN+rVV10": -0.7, "r²SCAN": -6.7, "PBEsol": 0.3, "LDA": -0.4}, "d31_pm_per_V": {"r²SCAN+rVV10": -23.1, "r²SCAN": -29.1, "PBEsol": -22.4, "LDA": -12.2}, "d32_pm_per_V": {"r²SCAN+rVV10": -8.1, "r²SCAN": -3.8, "PBEsol": -8.4, "LDA": -5.2}, "d15_pm_per_V": {"r²SCAN+rVV10": -16.9, "r²SCAN": -28.4, "PBEsol": -17.5, "LDA": -11.4}, "d24_pm_per_V": {"r²SCAN+rVV10": 16.5, "r²SCAN": 21.2, "PBEsol": 18.6, "LDA": 16.7}, "d33f_pm_per_V": {"r²SCAN+rVV10": -6.93, "r²SCAN": -11.22, "PBEsol": -6.3, "LDA": -5.3}, "C11_C22_C33_GPa": {"r²SCAN+rVV10": [209, 299, 331], "r²SCAN": [193, 297, 311], "PBEsol": [198, 284, 319], "LDA": [233, 308, 334]}, "C23_C13_C12_GPa": {"r²SCAN+rVV10": [119, 78, 80], "r²SCAN": [115, 63, 79], "PBEsol": [114, 77, 73], "LDA": [119, 88, 91]}, "C44_C55_C66_GPa": {"r²SCAN+rVV10": [59, 32, 64], "r²SCAN": [56, 19, 57], "PBEsol": [56, 32, 61], "LDA": [65, 47, 83]}, "Hill_bulk_and_shear_moduli_GPa": {"r²SCAN+rVV10": [143, 62], "r²SCAN": [134, 52], "PBEsol": [137, 60], "LDA": [159, 74]}, "gap_eV": {"r²SCAN+rVV10": 2.36, "r²SCAN": 2.47, "PBEsol": 2.06, "LDA": 1.9}, "lattice_constants_A": {"r²SCAN+rVV10": [5.383, 5.085, 5.134], "r²SCAN": [5.419, 5.099, 5.147], "PBEsol": [5.365, 5.074, 5.12], "LDA": [5.294, 5.032, 5.082]}, "no_value": {"HSE06": "It distorted past our own limits for counting it as that phase, or changed its variant. It ended 0.37 Å rms from the pure polar phase, with 5 atoms over 0.7 Å from its sites, and 45% of the way to the Pbcn phase."}, "what_explains_them_in_r²SCAN+rVV10": {"volume_per_cation_site_A3": 35.14, "density_g_per_cm3": 5.856, "by_element": {"La": {"coordination": 6.8, "bond_A": 2.391, "bader_charge_e": 2.15, "mean_born_charge_e": 4.36, "shift_against_O_pm_per_MV_per_cm": 1.75, "shift_against_O_pm_per_percent_of_strain": -1.88}, "Zr": {"coordination": 6.2, "bond_A": 2.131, "bader_charge_e": 2.68, "mean_born_charge_e": 5.43, "shift_against_O_pm_per_MV_per_cm": 1.98, "shift_against_O_pm_per_percent_of_strain": -1.31}, "V": {"coordination": 4.4, "bond_A": 1.805, "bader_charge_e": 2.34, "mean_born_charge_e": 5.3, "shift_against_O_pm_per_MV_per_cm": 0.33, "shift_against_O_pm_per_percent_of_strain": -0.12}, "O": {"coordination": 2.9, "bond_A": 2.085, "bader_charge_e": -1.3, "mean_born_charge_e": -2.66}}, "largest_shear_stress_that_the_held_shape_leaves_GPa": 1.1, "anions'_mean_polar_shift_A": 0.187, "effective_polar_frequency_per_cm": 257, "ions'_part_of_the_permittivity_33": {"linear": 36.8, "between fields of ±1 MV/cm": 39.1}, "with_the_ions_clamped": {"e33_C_per_m2": 0.48, "C33_GPa": 405}, "ions'_part_of_e33_C_per_m2": {"linear": -2.17, "between strains of ±0.5%": -2.19}}}, "tetragonal (P4₂/nmc)": {"mean_static_permittivity": {"r²SCAN+rVV10": 34.8, "r²SCAN": 36.0, "PBEsol": 36.7, "LDA": 33.6, "HSE06": 34.8}, "static_permittivity's_principal_values": {"r²SCAN+rVV10": [25.2, 35.4, 43.8], "r²SCAN": [25.6, 37.3, 45.3], "PBEsol": [26.7, 37.6, 45.7], "LDA": [26.0, 33.8, 41.1], "HSE06": [25.6, 35.7, 43.0]}, "mean_optical_permittivity": {"r²SCAN+rVV10": 5.17, "r²SCAN": 5.13, "PBEsol": 5.66, "LDA": 5.7, "HSE06": 4.72}, "Hill_bulk_and_shear_moduli_GPa": {"r²SCAN+rVV10": [175, 52]}, "gap_eV": {"r²SCAN+rVV10": 2.57, "r²SCAN": 2.63, "PBEsol": 2.28, "LDA": 2.2, "HSE06": 4.02}, "lattice_constants_A": {"r²SCAN+rVV10": [5.163, 5.23, 5.135], "r²SCAN": [5.176, 5.255, 5.149], "PBEsol": [5.154, 5.208, 5.123], "LDA": [5.114, 5.149, 5.082], "HSE06": [5.163, 5.242, 5.138]}, "share_of_Hf_and_Zr_with_eight_bonds_of_those_that_vacancies_allow": {"r²SCAN+rVV10": 0.69, "r²SCAN": 0.65, "PBEsol": 0.65, "LDA": 0.73, "HSE06": 0.58}, "what_explains_them_in_r²SCAN+rVV10": {"volume_per_cation_site_A3": 34.67, "density_g_per_cm3": 5.935, "by_element": {"La": {"coordination": 7.7, "bond_A": 2.425, "bader_charge_e": 2.16, "mean_born_charge_e": 4.34, "shift_against_O_pm_per_MV_per_cm": 0.98}, "Zr": {"coordination": 6.4, "bond_A": 2.142, "bader_charge_e": 2.69, "mean_born_charge_e": 5.47, "shift_against_O_pm_per_MV_per_cm": 1.59}, "V": {"coordination": 4.0, "bond_A": 1.75, "bader_charge_e": 2.32, "mean_born_charge_e": 4.92, "shift_against_O_pm_per_MV_per_cm": 0.46}, "O": {"coordination": 2.8, "bond_A": 2.077, "bader_charge_e": -1.3, "mean_born_charge_e": -2.66}}, "largest_shear_stress_that_the_held_shape_leaves_GPa": 0.7, "anions'_mean_tetragonal_shift_along_a_b_c_A": [0.14, 0.26, 0.1], "effective_polar_frequency_per_cm": 249, "ions'_part_of_the_permittivity_33": {"linear": 36.3, "between fields of ±1 MV/cm": 36.4}}}, "monoclinic (P2₁/c)": {"mean_static_permittivity": {"r²SCAN+rVV10": 25.5, "r²SCAN": 25.2, "PBEsol": 25.6, "LDA": 25.4, "HSE06": 23.9}, "static_permittivity's_principal_values": {"r²SCAN+rVV10": [20.2, 26.8, 29.6], "r²SCAN": [19.9, 26.6, 29.2], "PBEsol": [20.6, 26.6, 29.4], "LDA": [20.8, 26.7, 28.7], "HSE06": [19.0, 25.0, 27.8]}, "mean_optical_permittivity": {"r²SCAN+rVV10": 5.11, "r²SCAN": 5.05, "PBEsol": 5.58, "LDA": 5.66, "HSE06": 4.62}, "Hill_bulk_and_shear_moduli_GPa": {"r²SCAN+rVV10": [145, 63]}, "gap_eV": {"r²SCAN+rVV10": 2.43, "r²SCAN": 2.48, "PBEsol": 2.13, "LDA": 2.05, "HSE06": 3.8}, "lattice_constants_A": {"r²SCAN+rVV10": [5.395, 5.154, 5.209], "r²SCAN": [5.43, 5.176, 5.213], "PBEsol": [5.379, 5.15, 5.207], "LDA": [5.305, 5.101, 5.178], "HSE06": [5.422, 5.172, 5.194]}, "what_explains_them_in_r²SCAN+rVV10": {"angles_deg": [90.0, 90.0, 97.3], "volume_per_cation_site_A3": 35.92, "density_g_per_cm3": 5.729, "by_element": {"La": {"coordination": 6.4, "bond_A": 2.358, "bader_charge_e": 2.14, "mean_born_charge_e": 4.33, "shift_against_O_pm_per_MV_per_cm": 0.66}, "Zr": {"coordination": 6.3, "bond_A": 2.134, "bader_charge_e": 2.68, "mean_born_charge_e": 5.39, "shift_against_O_pm_per_MV_per_cm": 0.83}, "V": {"coordination": 4.3, "bond_A": 1.805, "bader_charge_e": 2.35, "mean_born_charge_e": 5.51, "shift_against_O_pm_per_MV_per_cm": 1.0}, "O": {"coordination": 2.9, "bond_A": 2.088, "bader_charge_e": -1.3, "mean_born_charge_e": -2.65}}, "largest_shear_stress_that_the_held_shape_leaves_GPa": 2.6, "effective_polar_frequency_per_cm": 301, "ions'_part_of_the_permittivity_33": {"linear": 21.5, "between fields of ±1 MV/cm": 21.6}}}}, "changes": {"from": "ZrO2, stress-free", "the polar phase's mean static permittivity": {"r²SCAN+rVV10": 8.5, "r²SCAN": 10.2, "PBEsol": 8.1, "LDA": 6.4, "methods_agree_on_the_sign": "yes"}, "the polar phase's e33, in C/m²": {"r²SCAN+rVV10": -0.03, "r²SCAN": -0.41, "PBEsol": -0.01, "LDA": 0.17, "methods_agree_on_the_sign": "no"}, "the polar phase's d33 with its plane clamped, in pm/V": {"r²SCAN+rVV10": -2.5, "r²SCAN": -7.32, "PBEsol": -2.01, "LDA": -0.54, "methods_agree_on_the_sign": "yes"}, "the tetragonal phase's mean static permittivity": {"r²SCAN+rVV10": -13.9, "r²SCAN": -20.8, "PBEsol": -14.8, "LDA": -6.6, "HSE06": -17.5, "methods_agree_on_the_sign": "yes"}, "the monoclinic phase's mean static permittivity": {"r²SCAN+rVV10": 5.7, "r²SCAN": 5.1, "PBEsol": 5.0, "LDA": 5.9, "HSE06": 4.7, "methods_agree_on_the_sign": "yes"}}, "r²SCAN+rVV10_structure_of_the_polar_phase": {"cell_A": [[10.766, 0.0, 0.0], [0.0, 10.17, 0.0], [0.0, 0.0, 10.268]], "fractional_positions": {"La": "0.9973 0.9911 0.9891; 0.5068 0.7425 0.7511; 0.4973 0.4857 0.5010", "Zr": "0.9825 0.0032 0.4990; 0.0005 0.7523 0.7333; 0.0111 0.7578 0.2509; 0.9860 0.4941 0.9956; 0.9850 0.5027 0.4990; 0.0032 0.2614 0.7487; 0.0208 0.2629 0.2610; 0.7576 0.9891 0.7534; 0.7654 0.9956 0.2449; 0.7388 0.7566 0.0074; 0.7308 0.7729 0.4941; 0.7680 0.4881 0.2435; 0.7374 0.2575 0.9878; 0.7400 0.2578 0.5004; 0.4841 0.9799 0.0049; 0.4837 0.0061 0.5048; 0.5187 0.7554 0.2475; 0.4871 0.4695 0.0161; 0.4992 0.2454 0.7671; 0.2621 0.9806 0.7534; 0.2476 0.0107 0.2408; 0.2393 0.7395 0.0098; 0.2312 0.7814 0.4892; 0.2629 0.4959 0.2634; 0.2228 0.2453 0.0043; 0.2330 0.2664 0.5244", "V": "0.7817 0.5005 0.7351; 0.5387 0.2413 0.2425; 0.2792 0.5109 0.7360", "O": "0.8558 0.8410 0.8619; 0.8821 0.8660 0.6184; 0.8605 0.8672 0.3707; 0.8778 0.8444 0.1266; 0.9435 0.5810 0.8131; 0.8256 0.6070 0.5947; 0.9254 0.6001 0.3314; 0.8240 0.5890 0.0711; 0.8405 0.3743 0.8583; 0.8976 0.3673 0.6183; 0.8593 0.3651 0.3751; 0.9018 0.3562 0.1217; 0.9060 0.1083 0.8170; 0.8169 0.0996 0.5755; 0.9281 0.1034 0.3326; 0.8146 0.1000 0.0816; 0.6224 0.8844 0.8836; 0.6330 0.9165 0.6177; 0.6055 0.8943 0.3733; 0.6369 0.8902 0.1268; 0.7011 0.6101 0.8237; 0.5827 0.6784 0.5569; 0.6810 0.6510 0.3197; 0.5726 0.6497 0.0670; 0.5928 0.3653 0.8884; 0.6715 0.4044 0.6456; 0.6160 0.3715 0.3541; 0.6538 0.3857 0.1173; 0.6653 0.1425 0.8350; 0.5647 0.1815 0.5756; 0.6829 0.1511 0.3302; 0.5714 0.1512 0.0971; 0.3537 0.8519 0.8854; 0.3766 0.8691 0.6148; 0.3515 0.8989 0.3737; 0.3915 0.8470 0.1248; 0.4187 0.5487 0.8286; 0.3099 0.6186 0.6119; 0.4140 0.6190 0.3296; 0.3246 0.5777 0.0820; 0.3646 0.3257 0.9156; 0.3743 0.3627 0.6599; 0.3324 0.3808 0.4042; 0.4244 0.3549 0.1760; 0.4278 0.0746 0.8309; 0.3263 0.1072 0.5949; 0.4453 0.1370 0.3265; 0.3302 0.0889 0.0791; 0.1212 0.8415 0.8588; 0.1310 0.9037 0.6175; 0.1025 0.8947 0.3723; 0.1487 0.8720 0.1304; 0.1869 0.5920 0.8450; 0.0719 0.6657 0.5687; 0.1746 0.6590 0.3328; 0.0719 0.6463 0.0831; 0.0805 0.3460 0.9056; 0.1471 0.4053 0.6558; 0.1030 0.3946 0.3904; 0.1526 0.3825 0.1402; 0.1627 0.1219 0.8480; 0.0673 0.1638 0.5861; 0.1835 0.1558 0.3562; 0.0990 0.1339 0.1277"}}, "notes_on_the_results": {"doubts": ["In r²SCAN+rVV10, r²SCAN and PBEsol the polar cell lies 26 to 34% of the way from the pure phase to the tetragonal phase, so its piezoelectric constants can be far from an undistorted one's.", "The polar phase's softest strain has a modulus of 30 GPa in r²SCAN+rVV10, 16 GPa in r²SCAN, 30 GPa in PBEsol and 46 GPa in LDA, so the constants d that involve it are uncertain.", "In every method the tetragonal cell has distorted with the cell's own period, and only 58 to 73% of the Hf and Zr that could have eight bonds keep them. That can halve its permittivity."]}, "run_times": ["one phase's search with PET-MAD, and its r²SCAN+rVV10 relaxations in our DFT code, 6 runs (96 atoms): 234 to 501 s each on 8 vCPUs (AMD EPYC, Intel Xeon).", "r²SCAN+rVV10 relaxations and responses to fields and strains, for 3 phases, in our DFT code (96 atoms): 3,885 s on 16 vCPUs (Intel Xeon).", "the phases relaxed again in r²SCAN, in our DFT code, with steps from PET-MAD (96 atoms): 278 s on 8 vCPUs (Intel Xeon).", "r²SCAN relaxations and responses to fields and strains, for 3 phases, in our DFT code (96 atoms): 2,503 s on 16 vCPUs (AMD EPYC).", "the phases relaxed again in PBEsol, in our DFT code, with steps from PET-MAD (96 atoms): 206 s on 8 vCPUs (Intel Xeon).", "PBEsol relaxations and responses to fields and strains, for 3 phases, in our DFT code (96 atoms): 2,056 s on 16 vCPUs (Intel Xeon).", "the phases relaxed again in LDA, in our DFT code, with steps from PET-MAD (96 atoms): 156 s on 8 vCPUs (AMD EPYC).", "LDA relaxations and responses to fields and strains, for 3 phases, in our DFT code (96 atoms): 940 s on 16 vCPUs (AMD EPYC).", "HSE06 relaxations and responses to fields and strains, for 3 phases, in our DFT code (96 atoms): 15,975 s on 16 vCPUs (AMD EPYC)."]}